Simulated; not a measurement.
{"formula": "Ba5RhBr5", "space_group": "C2/m", "property": "refractive index and optical absorption", "method": {"name": "r²SCAN+rVV10 by independent particles, moved to HSE06's gap, without excitons, local fields, phonons or spin–orbit coupling", "program": "dft", "known_error": "We have no test on magnets, and in our tests on 54 other crystals with direct gaps over 1.2 eV, it missed the refractive index measured below the gap by 3% on average."}, "notes": ["In a magnet one shift for all transitions is crude, and those within an ion's own shell, which colour many such crystals, are missing. Its magnetic order, with its orbitals, has less symmetry than the given structure, and so adds to any difference between polarisations. Domains, or warmth, would average that part out.", "The onsets share the error of HSE06's gap. We have no test on such magnets, and in our tests on 44 magnetic insulators of 3d metals HSE06 missed the measured gap by 0.7 eV on average.", "The remaining notes are on the crystal's structure and ground state.", "r²SCAN+rVV10 can choose the wrong magnetic order, or give one to a crystal that really has none."], "caution": "Some of these results are doubtful; see the notes after them.", "structure": {"cell": {"a": 15.11, "b": 6.576, "c": 9.315, "beta": 107.12}, "sites": [["Ba", "2a", 0, 0, 0], ["Ba", "4i", 0.3467, 0, 0.6862], ["Ba", "4i", 0.3639, 0, 0.1519], ["Rh", "2b", 0, 0.5, 0], ["Br", "2d", 0, 0.5, 0.5], ["Br", "4i", 0.1777, 0, 0.8461], ["Br", "4i", 0.1928, 0, 0.333]], "relaxed_in": "r²SCAN+rVV10", "starting_structure": "a calculated one from the Alexandria database"}, "values": {"refractive_index_at_long_wavelengths": 2.83, "electronic_permittivity": 7.99, "refractive_index_at_589_nm": 2.26, "refractive_index_at_589_nm_by_polarisation": {"at 3° from b": 2.0, "at 38° from c": 2.27, "at 20° from a": 2.51}, "birefringence_at_long_wavelengths": 0.408, "birefringence_at_589_nm": 0.504, "abbe_number": null, "onset_of_direct_absorption_at_1_per_μm_eV": 0.66, "onset_above_band_gap_eV": 0.22, "onset_of_direct_absorption_at_10_per_μm_eV": 0.79, "direct_absorption_at_589_nm_per_μm": 12, "efficiency_of_an_ideal_solar_cell_0.5_μm_thick_by_direct_absorption_percent": 11.4}, "ground_state": {"method": "r²SCAN+rVV10", "program": "dft", "energy_above_hull_meV_per_atom": 44, "magnetic_order": "antiferromagnetic"}, "notes_on_the_results": {"notes": ["Every transition is moved up by 0.22 eV, which makes the least direct gap 0.45 eV, as in HSE06. That is also its band gap.", "The transition across r²SCAN+rVV10's least direct gap is forbidden or nearly so: its Kane energy 2|p|²/m is under 0.01 eV. No transition at that point up to 3.0 eV higher has a mean Kane energy of 1 eV.", "The polarisations' onsets lie close together: their spread, from where one reaches 1 per μm to where all do, is 0.08 eV.", "Up to 7 eV, the mean ε₂, smoothed by 0.1 eV, has peaks of 8.4 at 0.9 eV and 4.5 at 3.0 eV.", "Light of 589 nm lies above the direct gap, so the index there is the real part of a complex one, which we haven't tested and which can change fast with the wavelength. The mean index rises by 0.0248 from 656 to 486 nm, for an Abbe number of 50.9, which doesn't count, since the crystal absorbs at or near those wavelengths.", "Sunlight (AM1.5G) offers 66.8 mA/cm² above the band gap of 0.45 eV, of which a film 500 nm thick on a mirror, with no reflection at its front, absorbs 63.0. With only the radiative loss of a perfect absorber with that gap, a film's efficiency would be 11.4%.", "Where absorption is strong near so narrow a direct gap, a small error in that gap changes the index greatly, even at long wavelengths. So the index, the permittivity and any birefringence may be far off.", "The remaining notes are on the crystal's structure and ground state.", "In its magnetic order, a distortion strains the crystal by up to 0.2% and shifts atoms by up to 0.01 Å, which is averaged out in the structure that is given.", "In r²SCAN+rVV10, a gap as narrow as this crystal's is often half the real one, or less."]}, "run_times": {"this_property": ["HSE06 single point with band energies, 2 runs (22 atoms, 8 k-points, spin-polarised): 70 s (bands at 6 k-points) and 75 s (bands at 7 k-points) on 32 vCPUs (Intel Xeon).", "PBEsol+U single point (22 atoms, 4 k-points, spin-polarised): 25 s on 4 vCPUs (Intel Xeon).", "HSE06 single point (22 atoms, 8 k-points, spin-polarised): 1.9 min on 32 vCPUs (Intel Xeon).", "r²SCAN+rVV10 single point with independent-particle optics (22 atoms, 48 k-points, 309 bands, k·p interpolation between the k-points, spin-polarised): 9.7 min on 16 vCPUs (Intel Xeon).", "r²SCAN+rVV10 single point with independent-particle optics (22 atoms, 48 k-points, 1 k-point for the optics, 91 empty bands, spin-polarised): 2.2 min on 16 vCPUs (Intel Xeon).", "Together these used 5.5 vCPU-hours."]}}